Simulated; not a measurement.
{"series": "Ions by the loss of H from SiH₄₋ₙEtₙ, in the gas", "what_changes": "the number of H ligands that Et replaces, n", "about": "These values are gathered from the members' own records, and the series may have further members that aren't given here. A pair of members is compared in the methods that have both. The methods disagree on it if two put it in opposite orders, each by more than any stated margin, and it's otherwise too close to tell if one is within that margin. Signs are counted likewise. A percentage is null where the mean size is within the margin. Agreement between methods doesn't show that they're right.", "quantities": [{"quantity": "the threshold at 0 K of dissociative attachment, with the electron on what is lost, in eV", "methods_and_checks": ["A threshold is the least energy that an electron has to bring for the parts at rest, with no barrier or resonance calculated, and a negative one means that the step gives out energy. Single points in PySCF, in a triple-zeta basis with diffuse functions (quadruple zeta for CCSD(T)), on ωB97X-D3(BJ) structures, with a shared spin–orbit shift and, unless the value is vertical, zero-point energy. A member may never have been made. Each ion has the lowest form that any start reached. Other isomers weren't searched for, and may lie lower. Thresholds of attachment aren't checked against measurements."], "members": [{"member": "e⁻ + SiH4 → SiH3 + H⁻", "ωB97M-V": 3.16, "PBE0-D3(BJ)": 3.12, "r²SCAN-D4": 3.03, "B2GP-PLYP-D3(BJ)": 3.31, "CCSD(T)": 3.17}, {"member": "e⁻ + SiH3Et → SiH2Et + H⁻", "ωB97M-V": 3.2, "PBE0-D3(BJ)": 3.14, "r²SCAN-D4": 3.06, "B2GP-PLYP-D3(BJ)": 3.34, "CCSD(T)": 3.21}, {"member": "e⁻ + SiH2Et2 → SiHEt2 + H⁻", "ωB97M-V": 3.24, "PBE0-D3(BJ)": 3.17, "r²SCAN-D4": 3.09, "B2GP-PLYP-D3(BJ)": 3.37, "CCSD(T)": 3.25}, {"member": "e⁻ + SiHEt3 → SiEt3 + H⁻", "ωB97M-V": 3.29, "PBE0-D3(BJ)": 3.2, "r²SCAN-D4": 3.12, "B2GP-PLYP-D3(BJ)": 3.4, "CCSD(T)": 3.28}], "agreement": {"margin": 0.05, "all methods": {"on_each_member's_sign": {"agree": 4, "disagree": 0}, "on_each_pair's_order": {"agree": 2, "disagree": 0, "too_close_to_tell": 4}}, "PBE0-D3(BJ) against ωB97M-V": {"on_each_member's_sign": {"agree": 4, "disagree": 0}, "on_each_pair's_order": {"agree": 2, "disagree": 0, "too_close_to_tell": 4}, "mean_difference": -0.065, "mean_absolute_difference_as_percent_of_the_mean_size": 2.0, "mean_absolute_difference_in_changes_between_members_as_percent_of_their_mean_size": 37.2}, "r²SCAN-D4 against ωB97M-V": {"on_each_member's_sign": {"agree": 4, "disagree": 0}, "on_each_pair's_order": {"agree": 3, "disagree": 0, "too_close_to_tell": 3}, "mean_difference": -0.148, "mean_absolute_difference_as_percent_of_the_mean_size": 4.6, "mean_absolute_difference_in_changes_between_members_as_percent_of_their_mean_size": 30.2}, "B2GP-PLYP-D3(BJ) against ωB97M-V": {"on_each_member's_sign": {"agree": 4, "disagree": 0}, "on_each_pair's_order": {"agree": 3, "disagree": 0, "too_close_to_tell": 3}, "mean_difference": 0.132, "mean_absolute_difference_as_percent_of_the_mean_size": 4.1, "mean_absolute_difference_in_changes_between_members_as_percent_of_their_mean_size": 30.2}, "CCSD(T) against ωB97M-V": {"on_each_member's_sign": {"agree": 4, "disagree": 0}, "on_each_pair's_order": {"agree": 3, "disagree": 0, "too_close_to_tell": 3}, "mean_difference": 0.005, "mean_absolute_difference_as_percent_of_the_mean_size": 0.3, "mean_absolute_difference_in_changes_between_members_as_percent_of_their_mean_size": 14.0}}}, {"quantity": "the threshold at 0 K of dissociative ionisation, in eV", "methods_and_checks": ["A threshold is the least energy that an electron has to bring for the parts at rest, with no barrier or resonance calculated, and a negative one means that the step gives out energy. Single points in PySCF, in a triple-zeta basis with diffuse functions (quadruple zeta for CCSD(T)), on ωB97X-D3(BJ) structures, with a shared spin–orbit shift and, unless the value is vertical, zero-point energy. A member may never have been made. Each ion has the lowest form that any start reached. Other isomers weren't searched for, and may lie lower. The check that follows covers only the members that are marked as within it. On 16 measured thresholds of dissociative ionisation (of halomethanes, three hydrides and three carbonyls), ωB97M-V is off by a mean of 0.25 eV (2.1%), which passes the limit of 3% that was set beforehand, as do its trends."], "members": [{"member": "e⁻ + SiH4 → SiH3⁺ + H + 2 e⁻", "ωB97M-V": 11.89, "PBE0-D3(BJ)": 11.93, "r²SCAN-D4": 12.05, "B2GP-PLYP-D3(BJ)": 11.83, "CCSD(T)": 11.99}, {"member": "e⁻ + SiH3Et → SiH2Et⁺ + H + 2 e⁻", "ωB97M-V": 10.89, "PBE0-D3(BJ)": 10.83, "r²SCAN-D4": 10.9, "B2GP-PLYP-D3(BJ)": 10.9, "CCSD(T)": 11.02}, {"member": "e⁻ + SiH2Et2 → SiHEt2⁺ + H + 2 e⁻", "ωB97M-V": 10.35, "PBE0-D3(BJ)": 10.28, "r²SCAN-D4": 10.35, "B2GP-PLYP-D3(BJ)": 10.38, "CCSD(T)": 10.51}, {"member": "e⁻ + SiHEt3 → SiEt3⁺ + H + 2 e⁻", "ωB97M-V": 9.89, "PBE0-D3(BJ)": 9.79, "r²SCAN-D4": 9.87, "B2GP-PLYP-D3(BJ)": 9.86, "CCSD(T)": 10.05}], "agreement": {"margin": 0.05, "all methods": {"on_each_member's_sign": {"agree": 4, "disagree": 0}, "on_each_pair's_order": {"agree": 6, "disagree": 0}}, "PBE0-D3(BJ) against ωB97M-V": {"on_each_member's_sign": {"agree": 4, "disagree": 0}, "on_each_pair's_order": {"agree": 6, "disagree": 0}, "mean_difference": -0.0475, "mean_absolute_difference_as_percent_of_the_mean_size": 0.6, "mean_absolute_difference_in_changes_between_members_as_percent_of_their_mean_size": 6.6}, "r²SCAN-D4 against ωB97M-V": {"on_each_member's_sign": {"agree": 4, "disagree": 0}, "on_each_pair's_order": {"agree": 6, "disagree": 0}, "mean_difference": 0.0375, "mean_absolute_difference_as_percent_of_the_mean_size": 0.4, "mean_absolute_difference_in_changes_between_members_as_percent_of_their_mean_size": 8.4}, "B2GP-PLYP-D3(BJ) against ωB97M-V": {"on_each_member's_sign": {"agree": 4, "disagree": 0}, "on_each_pair's_order": {"agree": 6, "disagree": 0}, "mean_difference": -0.0125, "mean_absolute_difference_as_percent_of_the_mean_size": 0.3, "mean_absolute_difference_in_changes_between_members_as_percent_of_their_mean_size": 4.7}, "CCSD(T) against ωB97M-V": {"on_each_member's_sign": {"agree": 4, "disagree": 0}, "on_each_pair's_order": {"agree": 6, "disagree": 0}, "mean_difference": 0.137, "mean_absolute_difference_as_percent_of_the_mean_size": 1.3, "mean_absolute_difference_in_changes_between_members_as_percent_of_their_mean_size": 3.2}}}, {"quantity": "the threshold at 0 K of dissociative attachment, with the electron on what remains, in eV", "methods_and_checks": ["A threshold is the least energy that an electron has to bring for the parts at rest, with no barrier or resonance calculated, and a negative one means that the step gives out energy. Single points in PySCF, in a triple-zeta basis with diffuse functions (quadruple zeta for CCSD(T)), on ωB97X-D3(BJ) structures, with a shared spin–orbit shift and, unless the value is vertical, zero-point energy. A member may never have been made. Each ion has the lowest form that any start reached. Other isomers weren't searched for, and may lie lower. Thresholds of attachment aren't checked against measurements."], "members": [{"member": "e⁻ + SiH4 → SiH3⁻ + H", "ωB97M-V": 2.47, "PBE0-D3(BJ)": 2.39, "r²SCAN-D4": 2.44, "B2GP-PLYP-D3(BJ)": 2.57, "CCSD(T)": 2.52}, {"member": "e⁻ + SiH3Et → SiH2Et⁻ + H", "ωB97M-V": 2.69, "PBE0-D3(BJ)": 2.63, "r²SCAN-D4": 2.67, "B2GP-PLYP-D3(BJ)": 2.77, "CCSD(T)": 2.71}, {"member": "e⁻ + SiH2Et2 → SiHEt2⁻ + H", "ωB97M-V": 2.89, "PBE0-D3(BJ)": 2.84, "r²SCAN-D4": 2.88, "B2GP-PLYP-D3(BJ)": 2.94, "CCSD(T)": 2.88}, {"member": "e⁻ + SiHEt3 → SiEt3⁻ + H", "ωB97M-V": 2.99, "PBE0-D3(BJ)": 2.93, "r²SCAN-D4": 2.96, "B2GP-PLYP-D3(BJ)": 3.0, "CCSD(T)": 2.94}], "agreement": {"margin": 0.05, "all methods": {"on_each_member's_sign": {"agree": 4, "disagree": 0}, "on_each_pair's_order": {"agree": 6, "disagree": 0}}, "PBE0-D3(BJ) against ωB97M-V": {"on_each_member's_sign": {"agree": 4, "disagree": 0}, "on_each_pair's_order": {"agree": 6, "disagree": 0}, "mean_difference": -0.0625, "mean_absolute_difference_as_percent_of_the_mean_size": 2.3, "mean_absolute_difference_in_changes_between_members_as_percent_of_their_mean_size": 5.1}, "r²SCAN-D4 against ωB97M-V": {"on_each_member's_sign": {"agree": 4, "disagree": 0}, "on_each_pair's_order": {"agree": 6, "disagree": 0}, "mean_difference": -0.0225, "mean_absolute_difference_as_percent_of_the_mean_size": 0.8, "mean_absolute_difference_in_changes_between_members_as_percent_of_their_mean_size": 4.0}, "B2GP-PLYP-D3(BJ) against ωB97M-V": {"on_each_member's_sign": {"agree": 4, "disagree": 0}, "on_each_pair's_order": {"agree": 6, "disagree": 0}, "mean_difference": 0.06, "mean_absolute_difference_as_percent_of_the_mean_size": 2.2, "mean_absolute_difference_in_changes_between_members_as_percent_of_their_mean_size": 17.0}, "CCSD(T) against ωB97M-V": {"on_each_member's_sign": {"agree": 4, "disagree": 0}, "on_each_pair's_order": {"agree": 6, "disagree": 0}, "mean_difference": 0.0025, "mean_absolute_difference_as_percent_of_the_mean_size": 1.2, "mean_absolute_difference_in_changes_between_members_as_percent_of_their_mean_size": 18.8}}}]}